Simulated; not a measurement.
{"formula": "Ni3Se4", "space_group": "P-1", "property": "magnetic ground state among collinear orders", "method": {"name": "r²SCAN", "program": "dft", "known_error": "On metals of V to Ni other than oxides and halides in our tests, it told rightly whether a magnet has a net moment or is an antiferromagnet in 82 of 96, made strong magnets' net moments 14% too large on average, and gave moments to 13 of 22 that have no magnetic order. Its competing phases and elements may have used any of our builds. Put on one zero, their energies agreed within 0.13 meV per atom in nine of ten, but about one magnetic run in fifty ended in another state."}, "notes": ["The moments are spins alone, and a site's is that within a sphere whose radius is about 0.4 of its atom's shortest bond.", "A label such as Ni1 counts that element's sites, in the structure's order.", "Plain r²SCAN's moments in the antiferromagnetic metals that we tested were about right where the measured ones are large, but 1 to 2 μB too high where those are about 2 μB or less. Plain r²SCAN also gives moments, small or large, to many metals that have no magnetic order.", "Without a U, r²SCAN can turn an insulating sulfide or selenide with moments into a metal, as r²SCAN did GaV₄S₈ in our tests, though most such metals had no gap in HSE06 either."], "caution": "Some of these results are doubtful; see the notes after them.", "structure": {"cell": {"a": 3.741, "b": 6.147, "c": 6.116, "alpha": 63.39, "beta": 77.04, "gamma": 86.34}, "sites": [["Ni", "1a", 0, 0, 0], ["Ni", "2i", 0.3285, 0.2934, 0.4607], ["Se", "2i", 0.1136, 0.4561, 0.7466], ["Se", "2i", 0.4098, 0.0433, 0.2473]], "relaxed_in": "r²SCAN", "starting_structure": "a calculated one from the Alexandria database"}, "values": {"magnetic_order": "antiferromagnetic", "kind_of_order_is_decided_in_this_method": true, "net_moment_μB_per_formula_unit": 0.0, "site_moments_μB": {"Ni1": [0.89, -0.89], "Ni2": [0.59, -0.59], "Se1": [0.05, -0.05]}, "list_of_orders": [{"order": "the ground state's order (spins opposed in none of the Ni1–Ni2 pairs at 2.96 Å, all of the Ni2–Ni2 pairs at 3.18 Å, none at 3.53 Å, none at 3.61 Å and all of the Ni1–Ni2 pairs at 4.51 Å)", "energy_meV_per_magnetic_atom": -28}, {"order": "spins opposed in none of the Ni1–Ni2 pairs at 2.96 Å, all of the Ni2–Ni2 pairs at 3.18 Å, all at 3.53 Å, all at 3.61 Å and all of the Ni1–Ni2 pairs at 4.51 Å", "energy_meV_per_magnetic_atom": -12.3}, {"order": "spins opposed in none of the Ni1–Ni2 pairs at 2.96 Å, all of the Ni2–Ni2 pairs at 3.18 Å, all at 3.53 Å, none at 3.61 Å and all of the Ni1–Ni2 pairs at 4.51 Å", "energy_meV_per_magnetic_atom": -9.7}, {"order": "spins opposed in all of the Ni1–Ni2 pairs at 2.96 Å, none of the Ni2–Ni2 pairs at 3.18 Å, none at 3.53 Å, none at 3.61 Å and all of the Ni1–Ni2 pairs at 4.51 Å (0.4 to 0.8 μB on Ni)", "energy_meV_per_magnetic_atom": 0}]}, "ground_state": {"method": "r²SCAN", "program": "dft", "energy_above_hull_meV_per_atom": 47}, "notes_on_the_results": {"notes": ["By their coarse meshes of k-points, the list's energies can be several meV off.", "The crystal lies 47 meV per atom above another structure of this formula, one from the Materials Project in space group Fd-3m.", "Spins are parallel out to 2.96 Å, and opposed in all of the Ni2–Ni2 pairs at 3.18 Å and in none at 3.53 Å. The spins form alternating (111) layers, 3.2 Å apart.", "This is the lowest state found from 25 collinear starts. The list's distances and energies, per Ni, are from rougher runs with fewer k-points, on one structure close to the final one. With the two compared states relaxed and with the full k-points, this state lies 15.0 meV per Ni below parallel spins. The list leaves out further states, from +3.8 up."]}}